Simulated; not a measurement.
{"formula": "AlSe", "space_group": "P6_3/mmc", "property": "large polarons", "method": {"name": "r²SCAN+rVV10, by Fröhlich's model and Feynman's solution of it, from the band masses, the Born charges and the vibrations at Γ, with the response to a field in r²SCAN", "program": "dft", "known_error": "In our tests on six simple semiconductors and halides, the electrons' coupling lay within 20% of the value that follows from measurements in five (listed by Devreese, arXiv:cond-mat/0004497) and was half of it in CuCl (whose measured phonon we took from memory), and holes, edges of d or f bands and compounds of Pb, Bi or Po weren't tested."}, "notes": ["Spin–orbit coupling is left out. Where an edge is made of the levels of Se, other than s levels, it can change that carrier's mass severalfold, and the other values change with the mass.", "Masses are in electron masses, at the polar phonons' energy from each band edge, and α is the Fröhlich coupling. The model leaves out short-range forces, which can trap a carrier whatever its α.", "The remaining notes are on the crystal's structure and ground state.", "The gap in r²SCAN+rVV10 is typically 20 to 30% too narrow, by our tests."], "caution": "Some of these results are doubtful; see the notes after them.", "structure": {"cell": {"a": 3.746, "c": 16.481}, "sites": [["Al", "4f", "1/3", "2/3", 0.1718], ["Se", "4f", "1/3", "2/3", 0.6023]], "relaxed_in": "r²SCAN+rVV10", "starting_structure": "a calculated one from the Alexandria database"}, "values": {"electron_frohlich_coupling": 0.479, "electron_polaron_binding_meV": 20, "electron_polaron_mass_m_e": 0.53, "hole_frohlich_coupling": 0.701, "hole_polaron_binding_meV": 30, "hole_polaron_mass_m_e": 0.69, "mean_longitudinal_polar_phonon_meV": 42}, "ground_state": {"method": "r²SCAN+rVV10", "program": "dft", "energy_above_hull_meV_per_atom": 11, "magnetic_order": "none"}, "notes_on_the_results": {"notes": ["ε∞ is 5.90 and ε₀ is 7.63, and 1/ε∞ − 1/ε₀, as a mean over directions, is 0.0367. The longitudinal polar modes that screen most lie at about 42 meV.", "Electrons, at M: the conductivity mass is 0.48, and α uses ⟨√m⟩² = 0.53. Summed over the polar modes, α is 0.48, and with a mean phonon of 42 meV the length √(ħ/2mω) is 13.0 Å. The polaron is bound by 20.5 meV, and its mass is 0.53. With the band's anisotropy, the coupling is taken to add to the polaron's mass as α = 0.54 would in a round band. By direction and band, the masses run from about 0.28 to 1.2 or more, so one mass stands for them only roughly. Another valley at K, 0.08 eV further from the gap, is left out.", "Holes, at Γ: the conductivity mass is 0.55, and α uses ⟨√m⟩² = 1.0. Summed over the polar modes, α is 0.70, and with a mean phonon of 43 meV the length √(ħ/2mω) is 9.4 Å. The polaron is bound by 30.3 meV, and its mass is 0.69. With the band's anisotropy, the coupling is taken to add to the polaron's mass as α = 1.25 would in a round band. By direction and band, the masses run from about 0.17 to 3.9 or more, so one mass stands for them only roughly.", "With so narrow a calculated gap, ε∞ and a light band's mass can be far off, and the polarons' values with them."]}, "run_times": {"this_property": ["r²SCAN+rVV10 finite-difference Γ-point phonons with their ground state (8 atoms, 98 k-points): 7 s on 16 vCPUs (AMD EPYC).", "r²SCAN DFPT permittivity and Born charges with their ground state (8 atoms, 98 k-points, further k-points of its own for the field's response): 42 s on 4 vCPUs (AMD EPYC).", "r²SCAN+rVV10 single point with band energies, 5 runs (8 atoms, 72 k-points): from 7 s (bands at 9 k-points) to 10 s (bands at 17 k-points) on 4 vCPUs (Intel Xeon), summing to 46 s.", "Together these used 7.7 vCPU-minutes."]}}